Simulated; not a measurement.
{"formula": "Sr3Te2S", "space_group": "I4/mmm", "property": "doping limits", "method": {"name": "r²SCAN+rVV10 supercells of the charged native defects, at one k-point, corrected for their size, and set against HSE06's band edges", "program": "VASP 6.6.1, with our DFT code for the band edges and the permittivity, and pydefect 0.10.1 for the correction", "known_error": "Where two crystals' limits differed by 0.75 eV or more, the one with the lower value had reached the higher measured carrier density in 26 of 26 p-type pairs, mostly against three oxides, and 36 of 47 n-type ones, and in wide gaps the limits can be too hopeful by 0.7 eV or more."}, "notes": ["The limits are from vacancies of Sr, Te and S; interstitial Sr, Te and S; the antisites S on Sr, Te on Sr, Sr on S and Sr on Te. Net charges are in brackets, with any spin. With its electrons paired, each is taken at its usual charges, or, if it has none, at growing charges of both signs, up to one that is too great for it, and beyond 4 only as far as its ions' full charges lead. Unpaired electrons are tried where one of those states has a level for them. A listed state needn't be the defect's stable one anywhere in the gap, and at a high charge may include carriers that the host traps beside it. The supercell has 54 atoms, and its images lie 13.7 Å apart. There, at one mean-value k-point, away from Γ, VASP relaxed 78 defect structures with PBEsol, and then, with r²SCAN+rVV10, each defect's best at each charge that it held. A relaxation stops, often at its first step in the second functional, once it is predicted to gain under 4 meV more in the first or 8 meV in the second, and that gain is counted. One that runs out of steps may have up to 50 meV left. The size correction (after Kumagai and Oba) uses a static permittivity of 10.3 to 15.3 by axis.", "A limit is the Fermi level at which the first of these native defects costs nothing, and says nothing of whether a dopant dissolves or is shallow.", "The remaining notes are on the crystal's structure and ground state.", "The gap in r²SCAN+rVV10 is typically 20 to 30% too narrow, by our tests.", "With spin–orbit coupling a gap in r²SCAN+rVV10 is usually too narrow, so it needn't be nearer the real one than the gap without."], "caution": "Some of these results are doubtful; see the notes after them.", "structure": {"cell": {"a": 4.589, "c": 19.305}, "sites": [["Sr", "2a", 0, 0, 0], ["Sr", "4e", 0, 0, 0.3433], ["Te", "4e", 0, 0, 0.168], ["S", "2b", 0, 0, 0.5]], "relaxed_in": "r²SCAN+rVV10", "starting_structure": "a calculated one from the Alexandria database"}, "values": {"host_band_gap_eV": 2.5, "p_type_limit_above_valence_band_eV": -0.27, "n_type_limit_below_conduction_band_eV": -1.14, "growth_for_these_limits": "the best for each doping"}, "ground_state": {"method": "r²SCAN+rVV10", "program": "our DFT code", "energy_above_hull_meV_per_atom": 64, "magnetic_order": "none"}, "notes_on_the_results": {"notes": ["Aligned by the mean electrostatic potential, HSE06's valence-band top lies 0.28 eV below r²SCAN+rVV10's, and its conduction-band bottom 0.15 eV above r²SCAN+rVV10's, whose gap is 2.07 eV with the supercell's settings. These values leave out spin–orbit coupling, which narrows the ground state's gap by 0.26 eV. The chemical potentials are bounded by the crystal's competing phases, calculated in our DFT code with r²SCAN+rVV10 at 0 K. Any lower form of its own formula is ignored. These energies put the crystal 64 meV per atom above its competing phases of other formulas, so it is taken as level with them, which narrows the chemical potentials' range or fixes them. No growth is in equilibrium with so unstable a crystal. Its own atoms' chemical potentials are on average 0.06 eV higher than those that are used, and one element's may be many times that, which could shift a limit either way.", "p-type limit: −0.27 eV, counted from the valence-band top into the gap, and so inside the band. Only with the Fermi level there would the S vacancy (2+) and Te on Sr (2+) cost nothing. In a gap this wide, the error in that edge leaves it open whether p-type doping is hindered. This is with chemical potentials, counted from the elements at 0 K, of −3.82 eV for Sr, −0.26 eV for Te and −1.16 eV for S, in equilibrium with solid SrS from the Materials Project and solid SrTe from the Materials Project.", "In that growth, with the Fermi level at the valence-band top, the formation energies, in the order in which the donors would pin it, are 0.54 eV for the S vacancy (2+), 0.54 eV for Te on Sr (2+), 1.22 eV for the Te vacancy (2+), 3.34 eV for Sr on S (4+), 1.69 eV for interstitial Sr (2+), 3.81 eV for Sr on S (3+, spin 1/2), 5.09 eV for Sr on Te (4+), 1.42 eV for Te on Sr (+, spin 1/2), 4.81 eV for Sr on Te (3+, spin 1/2), 3.46 eV for S on Sr (2+), 1.75 eV for the S vacancy (+, spin 1/2), 2.15 eV for the Te vacancy (+, spin 1/2), 5.25 eV for Sr on S (2+), 5.79 eV for Sr on Te (2+), 3.55 eV for S on Sr (+, spin 1/2), 3.70 eV for interstitial Sr (+, spin 1/2) and 7.84 eV for Sr on Te (+, spin 1/2). Where a defect costs more at a greater charge, by these energies it never takes that charge with the Fermi level in the gap. Around the S vacancy (2+), its 6 nearest Sr (at first 3.03 to 3.24 Å away) move about 0.35 Å outwards.", "n-type limit: −1.14 eV, counted from the conduction-band bottom into the gap, and so inside the band. Only with the Fermi level there would the Sr vacancy (2−) cost nothing. This is with chemical potentials, counted from the elements at 0 K, of 0.00 eV for Sr, −4.08 eV for Te and −4.98 eV for S, in equilibrium with elemental Sr, solid SrS from the Materials Project and solid SrTe from the Materials Project.", "In that growth, with the Fermi level at the conduction-band bottom, the formation energies, in the order in which the acceptors would pin it, are 2.29 eV for the Sr vacancy (2−), 7.35 eV for S on Sr (4−), 7.38 eV for Te on Sr (4−), 3.95 eV for interstitial S (2−), 4.43 eV for interstitial Te (2−), 7.07 eV for Te on Sr (3−, spin 1/2), 7.54 eV for S on Sr (3−, spin 1/2), 6.79 eV for Te on Sr (2−), 7.15 eV for S on Sr (2−), 4.69 eV for interstitial S (−, spin 1/2), 4.78 eV for interstitial Te (−, spin 1/2), 8.19 eV for Te on Sr (−, spin 1/2) and 9.38 eV for S on Sr (−, spin 1/2). Where a defect costs more at a greater charge, by these energies it never takes that charge with the Fermi level in the gap. Around the Sr vacancy (2−), its 2 nearest Te (at first 3.24 Å away) move about 0.1 Å inwards, and its 4 nearest S (at first 3.24 Å away) move about 0.3 Å outwards.", "HSE06 often falls short in a gap this wide. DD-RSH-CAM, a hybrid whose exact exchange follows the crystal's screening in r²SCAN, puts the band edges 3.0 eV apart, by our DFT code and without spin–orbit coupling. With its edges in place of HSE06's, the same defects would give a p-type limit of 0.00 eV and an n-type limit of −0.89 eV. In our tests on four oxides and nitrides, published n-type limits lay within about 0.2 eV of DD-RSH-CAM's, and three p-type ones between the two hybrids'.", "S on Sr (4+), S on Sr (3+), Te on Sr (4+) and Te on Sr (3+) are left out, since each doesn't hold that charge here, and takes electrons from the valence band or from distant atoms. The S vacancy (2−), the S vacancy (−), the Te vacancy (2−), the Te vacancy (−), Sr on S (2−), Sr on S (−), Sr on Te (2−) and Sr on Te (−) are left out, since each doesn't hold that charge here, and gives electrons to the conduction band or to distant atoms. Whether a defect holds a charge was tested only in PBEsol or r²SCAN, so a state that is left out might be held with the Fermi level between r²SCAN's band edge and HSE06's. Both limits lie beyond r²SCAN's own band edges, so such a state could pin the Fermi level sooner. A hole or an electron in a wide orbital that is made of a band's own states is taken to move with that band's edge from r²SCAN to HSE06. The formation energies above include that change, which is 0.28 eV for S on Sr (−, spin 1/2). Far inside a band, a charge state that wasn't calculated can form first. So may one that the defect doesn't hold at the band's edge. Such a limit can therefore be too hopeful, by up to about 1 eV."]}, "run_times": {"this_property": ["Our DFT code, r²SCAN single point, 2 runs (6 atoms): 5 s (75 k-points) and 7 s (243 k-points) on 4 vCPUs (AMD EPYC).", "Our DFT code, r²SCAN single point with band energies, 4 runs (6 atoms): from 5 s (75 k-points, bands at 6 k-points) to 10 s (75 k-points, bands at 50 k-points) on 4 vCPUs, summing to 30 s.", "Our DFT code, HSE06 single point with band energies (6 atoms, 75 k-points, bands at 3 k-points): 66 s on 16 vCPUs (Intel Xeon).", "Our DFT code, r²SCAN DFPT Γ-point phonons, permittivity and Born charges with their ground state (6 atoms, 72 k-points, further k-points of its own for the field's response): 26 s on 16 vCPUs (Intel Xeon).", "pydefect, finite-size charge corrections, 108 runs: 1 to 3 s each on 4 vCPUs (AMD EPYC), summing to 4.0 min.", "Our DFT code, r²SCAN DFPT permittivity and Born charges with their ground state (6 atoms, 72 k-points, further k-points of its own for the field's response): 47 s on 4 vCPUs (Intel Xeon).", "Our DFT code, RPA@r²SCAN dielectric matrix at one q-point with its ground state (6 atoms, 9 k-points, 848 empty bands, 150 eV screening cutoff): 35 s on 16 vCPUs (Intel Xeon).", "Our DFT code, DD-RSH-CAM single point (6 atoms, 75 k-points): 43 s on 16 vCPUs (Intel Xeon).", "Our DFT code, DD-RSH-CAM's screened stand-in single point with band energies (6 atoms, 75 k-points, bands at 3 k-points): 60 s on 16 vCPUs (Intel Xeon).", "Its runs, timed or not, include those on the perfect crystal, and any on an element, but not those behind its hull of competing phases."]}}